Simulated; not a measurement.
{"formula": "Li2CaTa2O7", "space_group": "Pnma", "property": "refractive index and optical absorption", "method": {"name": "r²SCAN by independent particles, moved to HSE06's gap, without excitons, local fields, phonons or spin–orbit coupling", "program": "dft", "known_error": "In our tests on 54 crystals with direct gaps over 1.2 eV, it missed the refractive index measured below the gap by 3% on average, while Abbe numbers were about a quarter too high, and absorption near the edge was often only half the measured."}, "notes": ["The onsets share the error of HSE06's gap. In our tests on 35 oxides of early transition metals to which it gave over 4 eV, HSE06's gap was always wider than the measured one, mostly an edge of absorption, by 1.0 eV on average.", "The remaining notes are on the crystal's structure and ground state.", "In a wide-gap oxide of Ti, V, Nb, Ta, Mo or W, the gap in r²SCAN is typically 0 to 15% below the measured edge of absorption, by our tests."], "values": {"refractive_index_at_long_wavelengths": 1.99, "electronic_permittivity": 3.98, "refractive_index_at_589_nm": 2.04, "refractive_index_at_589_nm_by_polarisation": {"along a": 2.02, "along b": 2.06, "along c": 2.03}, "birefringence_at_long_wavelengths": 0.046, "birefringence_at_589_nm": 0.046, "abbe_number": 33, "onset_of_direct_absorption_at_1_per_μm_eV": 4.89, "onset_above_band_gap_eV": 0.33, "onset_of_direct_absorption_at_10_per_μm_eV": 5.5, "direct_absorption_at_589_nm_per_μm": 0, "efficiency_of_an_ideal_solar_cell_0.5_μm_thick_by_direct_absorption_percent": 0.0}, "structure": {"cell": {"a": 5.516, "b": 18.186, "c": 5.446}, "sites": [["Li", "8d", 0.0101, 0.0122, 0.2478], ["Ca", "4c", 0.2044, 0.25, 0.9985], ["Ta", "8d", 0.2399, 0.1375, 0.5013], ["O", "4c", 0.2713, 0.25, 0.4204], ["O", "8d", 0.0309, 0.665, 0.2824], ["O", "8d", 0.0423, 0.1311, 0.2073], ["O", "8d", 0.2425, 0.0361, 0.5496]], "relaxed_in": "r²SCAN", "starting_structure": "a calculated one from the Materials Project"}, "ground_state": {"method": "r²SCAN", "program": "dft", "energy_above_hull_meV_per_atom": 0, "magnetic_order": "none"}, "notes_on_the_results": {"notes": ["Every transition is moved up by 1.04 eV, which makes the least direct gap 4.56 eV, as in HSE06. That is also its band gap, to within 0.02 eV.", "The transition across r²SCAN's least direct gap, at Γ, is weak: its Kane energy 2|p|²/m is 0.02 eV, as a mean over polarisations (0.06 along a, 0.00 along b and 0.00 along c). Several states lie at each end, and the Kane energy is summed over those at one end. The first transition at that point whose mean Kane energy is 1 eV or more lies 0.89 eV higher.", "Direct absorption that is under 1 per μm, but can still matter in a thick piece, begins at the least direct gap of 4.56 eV.", "Some polarisation reaches 1 per μm at 4.80 eV, and at 5.67 eV all of them do, a spread of 0.87 eV. By axis, it is first reached at 4.80 eV along a, 5.67 eV along b and 4.80 eV along c.", "Up to 12 eV, the mean ε₂, smoothed by 0.1 eV, has peaks of 6.1 at 7.3 eV and 4.2 at 11.3 eV."]}, "run_times": {"this_property": ["HSE06 single point with band energies (48 atoms, 12 k-points, bands at 8 k-points): 64 s on 16 vCPUs (AMD EPYC).", "r²SCAN single point with independent-particle optics (48 atoms, 32 k-points, 16-point k-mesh for the optics, 354 bands, k·p interpolation between the k-points): 75 s on 16 vCPUs (AMD EPYC).", "r²SCAN single point with independent-particle optics (48 atoms, 32 k-points, 1 k-point for the optics, 136 empty bands): 26 s on 16 vCPUs (AMD EPYC).", "Together these used 44 vCPU-minutes."]}}